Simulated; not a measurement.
{"material": "amorphous SiO₂/largely crystalline HfO₂ with an oxide layer of 50% Ba and 50% Yb", "family": "dipole layers between amorphous silica and largely crystalline hafnia", "design": {"dopant": "Ba", "codopant": "Yb", "share": 50}, "added_cations_1e14_per_cm2": {"Ba": 3.63, "Yb": 3.63}, "method": "Learned potentials made this structure. NEP89 quenched the two films, and PET-MAD relaxed them, and then, with every mass set to 25 u, melted the middle of the stack at 5000 K, held it at 3200 K for 4.5 ps, cooled it to 1400 K in 9 ps and then to 100 K, and relaxed it. r²SCAN in VASP at 420 eV (PAW, Γ point, dipole correction) then relaxed it for up to 12 steps, towards 0.12 eV/Å. Atoms tagged 0 stayed where the potentials put them, and those tagged 2 moved as one body. A threshold shift is the vacuum step of a blank, which is the same stack with a layer of HfO₂, less this stack's. The learned potential is poor for open 4f shells, so it melted Lu in place of Yb, and only the DFT relaxation tells the two apart. There Yb is trivalent, with its 4f electrons held in the core, so their levels are left out of the gap. Our DFT code has no PAW file of Eu, Gd or Yb with 4f in the core, so VASP calculated these cells. The undoped ones are our DFT code's.", "check_against_measurements": "This method missed its check: for six elements, differences between mean shifts were 0.32 V off, where 0.25 was allowed and predicting no change gives 0.44. That supports a large change's direction, and not its size. The other quantities are unchecked. No measured shift was compared for Ba. No measured shift was compared for Yb.", "limits": "There is no silicon channel, gate metal or fixed charge, and the layer was put at the interface by hand. The potentials have no explicit long-range electrostatics. PET-MAD's energies favour large dipoles more than r²SCAN's do, so it probably exaggerates differences between layers. The slab's free faces can set its gap. The melt's height is fixed by an assumed volume for each oxide, which the added thickness mostly repeats.", "note": "This is one small glass. Its step scatters from glass to glass by 0.6 to 1.2 V, depending on the layer, so only the mean of many is a prediction. A state's shares are of its weight inside VASP's PAW spheres, and another division would give other shares.", "zero_of_the_shifts": "The blank only adds HfO₂ to HfO₂, which should shift nothing, yet its vacuum step lies 0.26 ± 0.05 V from that of the stack with no layer, for an unknown cause. So the zero of these shifts is unsure by about that much, and those from the blank were mostly more negative than the measured ones.", "threshold_shift_of_all_cells_V": {"mean": -0.922, "standard_error": 0.08, "cells": 127, "mean_from_the_stack_with_no_layer": -0.654}, "r2SCAN": {"vacuum_step_hafnia_less_silica_eV": -1.264, "slab_gap_eV": 4.344, "highest_filled_state_shares": {"O": 0.92, "Si": 0.0, "Hf": 0.06, "Yb": 0.01, "Ba": 0.0}, "lowest_empty_state_shares": {"O": 0.14, "Si": 0.0, "Hf": 0.86, "Yb": 0.0, "Ba": 0.0}, "threshold_shift_V": 0.516, "largest_force_left_eV_per_angstrom": 0.321, "dopants": {"Ba": {"effective_coordination_number": 4.99, "oxygen_bond_angstrom": 2.714, "share_of_its_oxygens_on_Si": 0.67, "share_of_its_oxygens_on_Hf": 0.48}, "Yb": {"effective_coordination_number": 5.24, "oxygen_bond_angstrom": 2.191, "share_of_its_oxygens_on_Si": 0.41, "share_of_its_oxygens_on_Hf": 0.65}}, "Si_O_Si_bridges": 42, "oxygens_on_one_Si": 12, "O_O_bonds": 0}, "structure_from_the_learned_potentials": {"cell_angstrom": [10.5, 10.5, 29.0], "elements": "O Si Si O Si Si O O O O O O O O Si Si O Si O O Si O Si O O O O O O O O O Si Si Si Si O Si O O O O O O O O O Si Si Si O O Si O Si Si Si O O Si O Si O O O O O O O O Si O O O O Hf O Hf Hf O O Hf O O Hf O O O O O O O O O Hf O O O O Hf Hf O Hf Hf Hf O O Hf O Hf O O Hf Hf Hf O Hf O Hf Hf O Hf O O O O O O O O O O O O Hf O O Hf O O Hf Hf O O O Yb O O Ba Yb O O O Ba Yb Ba Yb Ba O O O O", "tags": "001111010100100111101010100001111000001110011111100001000101111000001001212112212111211222221112121212211222212222211212111111122121111222211212111111111111111111", "positions_angstrom": [[3.792, 8.636, 7.605], [7.759, 6.128, 5.872], [9.765, 1.321, 9.435], [5.126, 9.722, 12.077], [10.45, 8.828, 8.918], [1.467, 7.819, 11.357], [2.529, 9.743, 5.676], [3.949, 5.068, 9.767], [0.84, 8.974, 7.479], [9.627, 7.4, 8.932], [9.82, 1.981, 8.008], [0.315, 0.647, 5.988], [0.781, 8.883, 10.321], [5.934, 2.507, 5.582], [5.158, 8.145, 8.346], [6.679, 10.183, 11.53], [8.077, 2.768, 16.481], [3.234, 0.99, 9.011], [1.831, 2.446, 12.468], [5.305, 6.587, 7.964], [2.858, 2.032, 13.675], [7.894, 6.068, 7.483], [2.672, 5.256, 10.791], [7.062, 10.428, 5.536], [6.434, 2.955, 9.693], [6.581, 5.103, 5.424], [7.075, 1.338, 7.734], [5.059, 8.904, 5.299], [7.426, 7.683, 5.463], [4.969, 8.243, 9.95], [2.917, 8.47, 11.861], [6.338, 0.247, 10.011], [7.777, 3.565, 10.433], [0.003, 4.905, 6.011], [1.467, 10.311, 6.761], [2.9, 5.617, 5.805], [6.392, 8.9, 7.604], [5.436, 4.038, 5.889], [3.116, 5.27, 12.312], [1.881, 6.616, 10.362], [8.744, 2.198, 10.343], [0.161, 3.307, 5.858], [8.515, 2.015, 5.685], [7.412, 3.998, 11.939], [2.319, 0.523, 14.06], [0.585, 1.494, 10.396], [3.016, 2.207, 10.037], [9.237, 2.139, 15.551], [6.107, 1.509, 9.0], [7.073, 1.446, 6.115], [10.377, 5.223, 7.61], [4.625, 1.343, 8.313], [3.629, 8.592, 5.969], [8.589, 4.866, 9.678], [6.535, 8.962, 5.965], [9.963, 1.967, 6.388], [4.356, 5.309, 8.229], [1.467, 4.14, 10.51], [9.2, 5.596, 5.29], [1.703, 2.6, 10.869], [3.315, 10.203, 9.983], [4.067, 9.164, 10.948], [9.549, 10.214, 9.167], [1.372, 5.433, 5.337], [4.016, 4.548, 5.218], [2.956, 5.472, 7.43], [5.168, 4.098, 7.504], [2.117, 0.875, 7.834], [9.145, 0.478, 15.617], [3.246, 7.139, 5.397], [9.157, 5.873, 8.463], [7.19, 0.976, 12.316], [4.386, 7.413, 23.782], [0.607, 7.107, 16.718], [0.889, 10.228, 23.737], [7.972, 2.435, 18.632], [2.753, 9.099, 18.05], [0.888, 3.608, 22.247], [4.389, 8.859, 22.26], [5.507, 3.619, 15.312], [6.14, 5.023, 21.766], [2.595, 4.954, 19.544], [8.351, 6.242, 18.544], [7.822, 1.077, 20.145], [4.388, 3.607, 22.249], [3.948, 0.966, 16.228], [9.854, 8.835, 18.12], [6.14, 10.272, 21.776], [0.887, 4.973, 23.722], [7.886, 10.227, 23.736], [7.89, 4.974, 23.722], [2.638, 5.021, 21.766], [7.854, 9.001, 20.129], [5.603, 6.162, 17.545], [3.012, 10.42, 19.655], [7.886, 2.169, 23.778], [4.325, 4.226, 20.102], [7.886, 7.414, 23.781], [4.016, 8.261, 15.58], [6.137, 6.269, 23.352], [0.783, 2.678, 18.098], [4.386, 2.167, 23.78], [0.888, 8.861, 22.262], [9.592, 5.135, 19.678], [7.346, 10.129, 16.265], [2.639, 2.493, 21.965], [9.638, 7.746, 21.97], [7.888, 8.86, 22.261], [9.637, 10.273, 21.78], [6.203, 10.289, 19.563], [6.137, 7.746, 21.969], [2.637, 10.274, 21.778], [9.637, 6.268, 23.352], [9.636, 1.026, 23.361], [2.638, 6.269, 23.352], [7.073, 0.759, 17.879], [1.217, 7.836, 18.549], [0.888, 2.169, 23.777], [9.451, 10.148, 19.687], [6.137, 1.022, 23.359], [6.007, 9.092, 17.7], [4.476, 7.86, 17.469], [9.594, 3.861, 18.2], [6.266, 3.542, 18.15], [2.596, 3.777, 17.783], [7.908, 3.961, 20.156], [4.424, 1.801, 13.321], [9.637, 2.494, 21.967], [4.392, 10.225, 23.734], [6.325, 0.364, 14.822], [4.389, 4.973, 23.722], [4.498, 8.98, 20.1], [0.921, 9.252, 20.116], [9.803, 1.29, 18.55], [4.028, 2.837, 16.45], [9.639, 5.021, 21.765], [6.136, 2.494, 21.966], [7.886, 3.608, 22.248], [2.638, 7.747, 21.97], [0.931, 3.723, 20.017], [9.09, 7.139, 16.834], [2.638, 1.024, 23.36], [0.769, 6.286, 19.708], [0.888, 7.414, 23.781], [7.74, 9.01, 11.781], [6.12, 5.159, 19.492], [2.771, 3.144, 14.898], [8.185, 8.434, 15.684], [2.369, 6.043, 14.455], [6.909, 4.674, 16.441], [4.606, 1.018, 19.498], [8.479, 5.782, 15.513], [0.256, 2.42, 16.126], [1.215, 10.296, 16.228], [4.362, 10.22, 14.469], [8.5, 6.685, 12.85], [6.576, 2.53, 13.524], [9.666, 0.374, 12.711], [0.56, 7.493, 12.64], [1.911, 1.118, 18.486], [8.833, 2.513, 14.035], [3.027, 6.617, 18.506]]}, "structure_after_r2SCAN": {"cell_angstrom": [10.5, 10.5, 29.0], "elements": "O Si Si O Si Si O O O O O O O O Si Si O Si O O Si O Si O O O O O O O O O Si Si Si Si O Si O O O O O O O O O Si Si Si O O Si O Si Si Si O O Si O Si O O O O O O O O Si O O O O Hf O Hf Hf O O Hf O O Hf O O O O O O O O O Hf O O O O Hf Hf O Hf Hf Hf O O Hf O Hf O O Hf Hf Hf O Hf O Hf Hf O Hf O O O O O O O O O O O O Hf O O Hf O O Hf Hf O O O Yb O O Ba Yb O O O Ba Yb Ba Yb Ba O O O O", "tags": "001111010100100111101010100001111000001110011111100001000101111000001001212112212111211222221112121212211222212222211212111111122121111222211212111111111111111111", "positions_angstrom": [[3.792, 8.636, 7.605], [7.759, 6.128, 5.872], [9.795, 1.34, 9.445], [5.236, 9.726, 12.038], [10.468, 8.834, 8.92], [1.541, 7.854, 11.325], [2.529, 9.743, 5.676], [3.956, 5.063, 9.764], [0.84, 8.974, 7.479], [9.64, 7.401, 8.947], [9.82, 1.981, 8.008], [0.315, 0.647, 5.988], [0.843, 8.92, 10.289], [5.934, 2.507, 5.582], [5.158, 8.145, 8.346], [6.777, 10.144, 11.409], [8.422, 3.016, 16.088], [3.231, 1.024, 9.005], [2.058, 2.516, 12.431], [5.305, 6.587, 7.964], [3.187, 2.084, 13.527], [7.894, 6.068, 7.483], [2.679, 5.289, 10.774], [7.062, 10.428, 5.536], [6.427, 2.956, 9.675], [6.581, 5.103, 5.424], [7.075, 1.338, 7.734], [5.059, 8.904, 5.299], [7.426, 7.683, 5.463], [4.98, 8.257, 9.942], [2.977, 8.498, 11.84], [6.333, 0.212, 9.935], [7.789, 3.568, 10.372], [0.003, 4.905, 6.011], [1.467, 10.311, 6.761], [2.9, 5.617, 5.805], [6.392, 8.9, 7.604], [5.436, 4.038, 5.889], [3.136, 5.351, 12.284], [1.931, 6.659, 10.309], [8.757, 2.247, 10.271], [0.161, 3.307, 5.858], [8.515, 2.015, 5.685], [7.448, 4.029, 11.868], [2.712, 0.547, 13.879], [0.594, 1.535, 10.438], [2.972, 2.304, 9.925], [9.56, 2.319, 15.168], [6.103, 1.509, 8.986], [7.073, 1.446, 6.115], [10.377, 5.223, 7.61], [4.625, 1.343, 8.313], [3.629, 8.592, 5.969], [8.588, 4.895, 9.671], [6.535, 8.962, 5.965], [9.963, 1.967, 6.388], [4.356, 5.309, 8.229], [1.438, 4.198, 10.541], [9.2, 5.596, 5.29], [1.724, 2.651, 10.87], [3.355, 10.284, 10.031], [4.118, 9.207, 10.943], [9.579, 10.226, 9.191], [1.372, 5.433, 5.337], [4.016, 4.548, 5.218], [2.956, 5.472, 7.43], [5.168, 4.098, 7.504], [2.117, 0.875, 7.834], [9.454, 0.672, 15.361], [3.246, 7.139, 5.397], [9.157, 5.873, 8.463], [7.385, 0.92, 12.133], [4.757, 7.652, 23.348], [0.946, 7.213, 16.386], [1.26, 10.467, 23.303], [8.345, 2.643, 18.217], [3.076, 9.301, 17.683], [1.259, 3.847, 21.813], [4.76, 9.098, 21.826], [5.818, 3.715, 15.043], [6.512, 5.262, 21.331], [2.947, 5.158, 19.16], [8.715, 6.437, 18.137], [8.202, 1.301, 19.728], [4.759, 3.846, 21.815], [4.404, 1.038, 16.023], [10.209, 9.028, 17.716], [6.511, 10.512, 21.341], [1.258, 5.212, 23.288], [8.257, 10.466, 23.302], [8.261, 5.213, 23.288], [3.01, 5.261, 21.332], [8.222, 9.24, 19.715], [5.946, 6.363, 17.212], [3.364, 10.65, 19.228], [8.257, 2.408, 23.344], [4.685, 4.438, 19.696], [8.257, 7.653, 23.346], [4.381, 8.366, 15.351], [6.508, 6.508, 22.918], [1.136, 2.911, 17.677], [4.757, 2.406, 23.346], [1.259, 9.1, 21.828], [9.957, 5.345, 19.261], [7.702, 10.252, 15.976], [3.01, 2.732, 21.53], [10.009, 7.986, 21.536], [8.259, 9.1, 21.827], [10.008, 10.512, 21.346], [6.566, 10.528, 19.157], [6.508, 7.985, 21.535], [3.008, 10.513, 21.343], [10.008, 6.507, 22.918], [10.007, 1.265, 22.927], [3.009, 6.508, 22.918], [7.394, 1.003, 17.49], [1.563, 8.027, 18.178], [1.259, 2.409, 23.342], [9.816, 10.368, 19.269], [6.508, 1.261, 22.925], [6.438, 9.25, 17.378], [4.839, 8.069, 17.217], [9.969, 4.075, 17.789], [6.596, 3.724, 17.768], [2.947, 3.997, 17.423], [8.286, 4.172, 19.732], [4.724, 1.882, 13.061], [10.008, 2.733, 21.532], [4.763, 10.464, 23.3], [6.638, 0.436, 14.566], [4.76, 5.212, 23.288], [4.863, 9.202, 19.659], [1.276, 9.472, 19.698], [10.178, 1.503, 18.136], [4.473, 2.884, 16.322], [10.01, 5.261, 21.33], [6.507, 2.733, 21.532], [8.258, 3.848, 21.813], [3.01, 7.987, 21.536], [1.283, 3.942, 19.608], [9.443, 7.306, 16.43], [3.009, 1.263, 22.926], [1.128, 6.486, 19.328], [1.259, 7.653, 23.347], [7.777, 8.913, 11.608], [6.496, 5.357, 19.097], [3.167, 3.132, 14.805], [8.603, 8.629, 15.273], [2.616, 5.892, 14.541], [7.204, 4.862, 16.048], [4.966, 1.233, 19.044], [8.78, 5.952, 15.155], [0.578, 2.638, 15.734], [1.454, 10.494, 15.933], [4.668, 10.232, 14.265], [8.65, 6.557, 12.461], [6.822, 2.504, 13.367], [9.746, 0.088, 12.623], [0.582, 7.568, 12.569], [2.277, 1.364, 18.098], [9.148, 2.566, 13.647], [3.371, 6.829, 18.157]]}, "run_times": ["melt and quench of 2 cells with the learned potential PET-MAD, 64 runs (162 atoms): 2,030 to 5,521 s each on 4 vCPUs (AMD EPYC, Intel Xeon).", "r²SCAN relaxation in VASP, 128 runs (162 atoms): 865 to 6,816 s each on 16 vCPUs (AMD EPYC, Intel Xeon).", "HSE06 single point in VASP, 4 runs (162 atoms): 1,138 to 2,024 s each on 16 vCPUs (AMD EPYC, Intel Xeon)."]}